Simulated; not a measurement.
{"formula": "NaCoIO6", "space_group": "P312", "property": "effective masses", "method": {"name": "r²SCAN without spin–orbit coupling or phonons, as the bare bands' conductivity masses, averaged over each edge's carriers at 300 K", "program": "The DFT code and BoltzTraP2 26.3.1"}, "notes": ["A carrier's mass is the harmonic mean over directions.", "The distance to the next band is the least at one k-point, among the states within 0.1 eV of the edge.", "The masses are averaged over magnetic domains.", "A density-of-states mass is that of one band with both spins which would hold as many carriers.", "The moments are held in their order, which a real crystal may have lost at 300 K. Another order, even of nearly the same energy, can halve or double a heavy mass.", "Values are capped at 50 mₑ. A heavier mass is only rough, and the interpolation's noise can make it far too light.", "The remaining notes are on the crystal's structure and ground state.", "r²SCAN can choose the wrong magnetic order, or give one to a crystal that really has none."], "caution": "Some of these results are doubtful; see the notes after them.", "values": {"electron_mass_mₑ": 18, "electron_masses_by_direction_mₑ": {"in the ab plane": 13, "along c": "over 50"}, "electron_density_of_states_mass_mₑ": 13, "effective_density_of_conduction_states_at_300_K_per_cm3": 1.2e+21, "distance_to_the_next_conduction_band_of_its_spin_eV": 0.0, "distance_to_the_conduction_bottom_of_the_other_spin_eV": 0.91, "hole_mass_mₑ": 11, "hole_masses_by_direction_mₑ": {"in the ab plane": 10, "along c": 16}, "hole_density_of_states_mass_mₑ": 11, "effective_density_of_valence_states_at_300_K_per_cm3": 9.4e+20, "distance_to_the_next_valence_band_of_its_spin_eV": 0.01, "distance_to_the_valence_top_of_the_other_spin_eV": 0.26}, "structure": {"cell": {"a": 4.952, "c": 5.182}, "sites": [["Na", "1a", 0, 0, 0], ["Co", "1d", "1/3", "2/3", 0.5], ["I", "1f", "2/3", "1/3", 0.5], ["O", "6l", 0.0039, 0.3769, 0.7031]], "relaxed_in": "r²SCAN", "starting_structure": "a calculated one from the Alexandria database"}, "ground_state": {"method": "r²SCAN", "program": "dft", "energy_above_hull_meV_per_atom": 16, "magnetic_order": "ferromagnetic", "kind_of_order_is_decided_in_this_method": false}, "notes_on_the_results": {"notes": ["Electrons: 12.6 mₑ in the ab plane and 150 along c, with a harmonic mean of 18.1. Their density-of-states mass, that of one band with both spins which would hold as many carriers as all their valleys do, is 13.0 mₑ. At the edge's own wavevector, the next band of its spin lies 0.17 eV higher. Among the states within 0.1 eV of the edge, that vertical distance falls to zero. The other spin's edge lies about 0.91 eV higher.", "The gap of these bands, 0.76 eV, is well under HSE06's, 2.95, but HSE06 can overstate the gaps of such compounds, so either may be the nearer.", "The magnetic cell is twice as large as the crystal's primitive cell. That folds the bands, so the next band can be the same one, brought from another wavevector.", "A check of the slopes at some points suggests that the interpolation makes the electrons about 8% too heavy.", "The remaining notes are on the crystal's structure and ground state.", "The magnetic order is undecided, since the lowest states are too close to rank with confidence.", "The gap depends on the order: in r²SCAN and on the same k-points, another state, with opposed spins and no net moment, has a gap that is 0.12 eV wider.", "A distortion to a lower symmetry strains the crystal by up to 0.6% and shifts atoms by up to 0.06 Å, which is averaged out in the structure that is given.", "Without a U, the gap in r²SCAN of a compound with moments on an open d shell can be several times too narrow."], "on_the_method": {"known_error": "We have no test on magnets or on bands as narrow as its electrons' and holes', whose masses depend strongly on the functional, and whose real carriers often hop as small polarons."}}, "run_times": {"this_property": ["r²SCAN single point with band energies, 5 runs (18 atoms, 192 k-points, spin-polarised): from 47 s (bands at 1 k-point) to 2.5 min (bands at 320 k-points) on 16 vCPUs, summing to 7.7 min.", "BoltzTraP2, band interpolation and Boltzmann transport (18 atoms, 9 bands, 340 irreducible k-points): 5 s on 4 vCPUs (AMD EPYC).", "Together these used 2.0 vCPU-hours."]}}